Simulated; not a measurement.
{"formula": "Rb2CuTaSe4", "space_group": "Fddd", "property": "point defect", "of": {"defect": "Dy on Cu's site"}, "method": {"name": "r²SCAN+rVV10 supercell at one k-point, searched from several starting structures in PBEsol, corrected for its size, and set against HSE06's band edges, with the 4f electrons of Dy held in the core, as many as Dy³⁺ has", "program": "VASP 6.6.1, with our DFT code for the band edges and the permittivity, our DFT code for the search for higher spins, and pydefect 0.10.1 for the correction", "known_error": "This sort of defect wasn't checked systematically, but donors' levels deeper than 0.1 eV were 0.4 eV from measured ones on average, and anion vacancies' 0.6 eV; any level at which the 4f shell of Dy gains or loses an electron is missing, and so is any charge that needs one; formation energies were 0.5 eV off for Schottky and Frenkel pairs, nearly all in halides, and a like calculation of neutral oxygen vacancies was 0.8 eV off."}, "notes": ["Charges from +2 to −2 were calculated, in a supercell of 48 atoms whose images lie 11.0 Å apart. There, at one mean-value k-point, away from Γ, VASP relaxed 20 defect structures with PBEsol, and then, with r²SCAN+rVV10, the best at each charge that the defect held. A relaxation stops, often at its first step in the second functional, once it is predicted to gain under 4 meV more in the first or 8 meV in the second, and that gain is counted. One that runs out of steps may have up to 50 meV left. The size correction (after Kumagai and Oba) uses a static permittivity of 6.3 to 7.5 by axis.", "The remaining notes are on the crystal's structure and ground state.", "r²SCAN+rVV10 puts Cu's and Ag's filled d levels too high, so such a compound's gap is typically 0.6 to 1.1 eV too narrow, and can close."], "caution": "Some of these results are doubtful; see the notes after them.", "values": {"host_band_gap_eV": 2.91, "stable_charges": null, "transition_levels": [{"charges": "+2/+1", "above_valence_band_eV": null, "below_conduction_band_eV": null}, {"charges": "+1/0", "above_valence_band_eV": 1.21, "below_conduction_band_eV": 1.7}, {"charges": "0/-1", "above_valence_band_eV": 2.46, "below_conduction_band_eV": 0.44}], "formation_energy_with_fermi_level_at_valence_band_top_eV": {"+2": null, "+1": 2.37, "0": 3.58, "-1": 6.05, "-2": 9.35}, "formation_energy_with_fermi_level_in_mid_gap_eV": 3.58, "growth_for_these_energies": {"favours_the_defect": "most", "chemical_potentials_from_elements_at_0_K_eV": {"Dy": -4.13, "Cu": 0.0}, "in_equilibrium_with": ["elemental Cu", "solid Rb₃TaSe₄ (structure by analogy)", "solid RbDySe₂ (structure by analogy)", "solid RbTa₂Se₄ from our own calculations"]}, "unpaired_electrons_outside_4f_shells": {"+2": 0, "+1": 1, "0": null, "-1": 1}, "capture_of_a_carrier": {"charge_before": 1, "captures": "electron", "zero_phonon_line_eV": 1.69, "relaxation_energy_eV": 0.18, "mean_phonon_energy_meV": null, "huang_rhys_factor": null, "classical_barrier_to_nonradiative_capture_eV": null, "emission_peak_if_radiative_eV": 1.51, "emission_width_at_300_K_eV": 0.23}}, "structure": {"origin_choice": 2, "cell": {"a": 5.737, "b": 13.816, "c": 24.436}, "sites": [["Rb", "16g", 0.125, 0.125, 0.4457], ["Cu", "8a", 0.125, 0.125, 0.125], ["Ta", "8b", 0.125, 0.125, 0.625], ["Se", "32h", 0.1198, 0.2747, 0.9314]], "relaxed_in": "r²SCAN+rVV10", "starting_structure": "a measured one from the Crystallography Open Database"}, "ground_state": {"method": "r²SCAN+rVV10", "program": "our DFT code", "energy_above_hull_meV_per_atom": 0, "magnetic_order": "none"}, "notes_on_the_results": {"notes": ["Aligned by the mean electrostatic potential, HSE06's valence-band top lies 0.42 eV below r²SCAN+rVV10's, and its conduction-band bottom 0.24 eV above r²SCAN+rVV10's, whose gap is 2.24 eV with the supercell's settings. These values leave out spin–orbit coupling, which narrows the ground state's gap by 0.04 eV. Unless it is said below, a deep level stays put while those edges move, so its depth changes by that edge's shift.", "At a charge of +2, it has 4 Se at 2.63 to 2.75 Å and 1 Ta at 3.16 Å, where Cu had 4 Se at 2.44 Å and 2 Ta at 2.87 Å (of which 1 Ta is now 3.29 Å away), and lies 0.7 Å off the site. At a charge of +1, with one unpaired electron and 95% of the atoms' spin on one Dy and two Ta, it has 4 Se at 2.68 Å and 2 Ta at 3.10 Å, where Cu had 4 Se at 2.44 Å and 2 Ta at 2.87 Å. At a charge of 0, with two unpaired electrons and 93% of the atoms' spin on two Ta and one Dy, it has 4 Se at 2.68 Å and 2 Ta at 3.09 Å, where Cu had 4 Se at 2.44 Å and 2 Ta at 2.87 Å. At a charge of −1, with one unpaired electron and 89% of the atoms' spin on two Ta and one Dy, it has 4 Se at 2.69 Å and 2 Ta at 3.03 Å, where Cu had 4 Se at 2.44 Å and 2 Ta at 2.87 Å.", "Where a closed shell's last filled and first empty orbitals lay close in energy and were at least partly localised, our DFT code relaxed it in r²SCAN+rVV10 both without spin and as a triplet. For the charge of +2, where they lay 0.69 eV apart, the triplet puts a hole into the valence band, and so isn't counted as a state of the defect; its total energy is 0.60 eV higher than the closed shell's. For the charge of −2, where they lay 0.04 eV apart, the triplet puts an electron into the conduction band, and so isn't counted as a state of the defect; its total energy is 0.07 eV lower than the closed shell's. With the true, wider gap the defect might hold such a triplet, so the spin at −2 is unsure in r²SCAN+rVV10. No state with opposed spins and no net moment was sought.", "At a charge of +1 the defect can capture an electron from the conduction-band bottom, which frees 1.69 eV. The atoms then move, by 1.8 amu^½ Å in mass-weighted distance, and give 0.18 eV to phonons, so the emission peaks at 1.51 eV. Of that relaxation, 0.13 eV is the correction for the cell's size, mostly for the ions' polarisation beyond it. The motion and its forces are only those within the cell. They relax too little within the cell for the phonons' energy to be told from noise, but by a classical estimate the band is 0.23 eV wide at half its height at 300 K. As it came, that energy is 22 meV, for a Huang–Rhys factor of 8.2, which is only for information. The two states' parabolas cross 3.1 eV up, which is the classical barrier to capture without light. Any error in HSE06's gap passes into these energies. This isn't the light of a transition within Dy's own d or f shells, which wasn't calculated. With so little relaxation the barrier can't be told from noise either. In our tests in GaN, this method's emission peaks were 0.15 to 0.9 eV too low.", "The spin isn't settled, since with no unpaired electrons the charge of 0 lies only about 0.07 eV higher than with two. The 4f electrons of Dy are held in the core, so any band edge, level or trapping that they would bring is left out.", "This method gives each carrier all of its band edge's move from r²SCAN to HSE06, or none of it, though a carrier may really take a part. Carriers that several atoms near the defect share are given none, which may leave the calculated state too low at a charge of +2 and +1. So the energy at a charge of +2 turns on that, and isn't settled. That leaves the list of stable charges and the level (+2/+1) unsettled.", "These numbers aren't settled, and are only for information. The charges that came out stable are +2, +1, 0 and −1. With the Fermi level at the valence-band top, the formation energy came out at 2.20 eV at a charge of +2. Counted from the valence-band top, the runs put the level (+2/+1) at 0.17 eV.", "Each charge's spin was chosen at a k-point that splits degenerate levels, and in PBEsol unless another came close there or a triplet was run as above, so a higher one may be the true one. Only the nearest neighbours are listed, so longer bonds may be left out. HSE06 often makes so wide a gap too narrow, by a few tenths of an eV or, in the widest, by over 2 eV, so levels may lie further from one edge or both than is given, and one just inside the true gap may be missed. The edges' error also passes into the formation energies of charged states, and of those with a shallow or localised carrier."]}, "run_times": {"this_property": ["Our DFT code, r²SCAN single point, 2 runs (16 atoms): 17 s (20 k-points) and 29 s (80 k-points) on 4 vCPUs (AMD EPYC).", "Our DFT code, r²SCAN single point with band energies, 2 runs (16 atoms, 20 k-points): 12 s (bands at 27 k-points) and 17 s (bands at 64 k-points) on 16 vCPUs (AMD EPYC).", "Our DFT code, HSE06 single point with band energies (16 atoms, 24 k-points, bands at 4 k-points): 3.4 min on 16 vCPUs (Intel Xeon).", "Our DFT code, r²SCAN single point with band energies (16 atoms, 75 k-points, bands at 4 k-points): 32 s on 4 vCPUs (Intel Xeon).", "Our DFT code, r²SCAN DFPT Γ-point phonons, permittivity and Born charges with their ground state (16 atoms, 40 k-points, further k-points of its own for the field's response): 76 s on 16 vCPUs (Intel Xeon).", "pydefect, finite-size charge corrections, 21 runs: 2 to 4 s each on 4 vCPUs (AMD EPYC), summing to 61 s.", "Our DFT code, r²SCAN+rVV10 relaxation of a supercell's atoms, to compare its spins, 4 runs (48 atoms, 1 k-point): from 60 s (2 steps) to 14 min (spin-polarised, 7 steps) on 4 vCPUs (Intel Xeon), summing to 24 min.", "Its runs, timed or not, include those on the perfect crystal, and any on an element, but not those behind its hull of competing phases."]}}